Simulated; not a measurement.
{"step": "Rh(cod)(Cp)* → Rh(cyclo[CCH2CH2CHCHCH2CH2CH])(Cp)* + H*", "covered_by": "(Cp)*, 2 in the cell, or 1.1 a nm²", "abbreviations": {"cod": "1,5-cyclooctadiene, C8H12", "Cp": "cyclopentadienyl, C5H5"}, "face": "Rh(211)", "about": "Part of a network of reactions for the thermal atomic layer deposition of Rh on itself. The slab was cut from the crystal at rev-vdW-DF2's lattice (a = 3.811 Å), and is 8.4 Å thick, with its lowest 50% of atoms held. It has (111) terraces three atoms wide, between (100) steps. In rev-vdW-DF2's tests of this slab with Cl, CO and an adatom, a finer k-mesh than the energies' moved an energy of adsorption by up to 0.02 eV (1.3%), a wider cell (where the site was the same) by 0.006 eV (0.4%), and more held layers by 0.03 eV (1.7%), where the percentages are of those energies' mean size. The clean slab has no moment in rev-vdW-DF2, but r²SCAN+rVV10 has a magnetic state that is 2 meV an atom lower, which isn't used.", "method": "Plane-wave PAW DFT in our DFT code. rev-vdW-DF2 made the structures and vibrations, from starts that learned potentials proposed, and r²SCAN+rVV10, optB88-vdW and RPBE are single points on those structures. optB88-vdW is close kin to rev-vdW-DF2, so their agreement shows little. RPBE has no dispersion, so it binds large fragments too weakly, to the slab and to each other. A star marks what is adsorbed. Energies are electronic, with no zero-point energy unless they say so. PET-MAD ran with D3 dispersion. The slab is Rh120, with its lowest 60 atoms held, in a cell of 1.78 nm² by 25 Å, with a dipole correction. Its k-mesh is 2×2 shifted for structures and 2×2 shifted for energies, which are extrapolated from a Gaussian smearing of 0.2 eV. Each energy had a search for lower electronic states. rev-vdW-DF2's also tested for a magnet, and the other methods have spin only where it found one. In a bond or a structure the slab's atoms are marked (s) and the layer's (l), and z is from the slab's highest atom under the layer alone. Atoms count as bonded within 1.22 times the sum of their covalent radii plus 0.1 Å, and hollows of different stacking aren't told apart. Wavenumbers are with the slab held still, so by the reduced mass the stretch of a bond to one of its atoms is too low, by up to about half where that atom is much the lighter. The layer is held still too, so the stretch of a heavy atom's bond to one of its light atoms can be several times too low. The layer's copies are spectators, and whatever the equation names is added to them. Every structure has that same count, which stay whole on the slab but are arranged anew, and its energy is taken against the layer alone, as its own search arranged it, which needn't be the lowest way. What is added can squeeze the spectators into the rest of a small cell, which can cost more than on a wide face at this coverage. Only a metal atom that is added, bare or in a complex, may bond to spectators, and not if one of its ligands is their like. Any other bond to one counts as another species, and so as another step. Whether such a layer would form, or last at a process's temperature, isn't tested here. Each reactant and product is at its lowest found, in a cell of its own with the whole layer. But Rh(cod)(Cp)* was sought by landing the free molecule, so a lower form may lie behind a barrier. A path may pass through such a form, and the values still count from the given one.", "the_layer_alone_in_rev-vdW-DF2": {"copies_by_their_bonds": {"C to 1 Rh (×5)": 2}}, "search": "The learned potential PET-MAD began 18 scans and 40 guesses with the bonds half made, tried tops in 64 further arrangements of the spectators, and refined the lowest. DFT tried 3 of its lowest paths, and a lower one may exist. Moves between sites, of the spectators too, are taken to be faster than the step.", "known_errors": ["Against 15 barriers of small molecules on Ru, Rh, Ir and NiAl, derived from measurements (three are those of functionals that match molecular beams, one of them RPBE), the mean absolute error was 0.41 eV (46% of the mean size) in rev-vdW-DF2, 0.50 (55%) in r²SCAN+rVV10, 0.35 (39%) in optB88-vdW and 0.16 (18%) in RPBE. On average rev-vdW-DF2 put the 7 from the gas 0.56 eV (77%) too low, the 5 splittings on the surface 0.29 eV (31%) too low and the 3 recombinations 0.28 eV (22%) too high. In rev-vdW-DF2, 29 differences between them of over 0.2 eV (0.87 on average) were 58% off, and 86% had the right sign. So rev-vdW-DF2 missed our pass mark (0.2 eV and 25%, with differences under 50% off and 85% right in sign). RPBE met it. Trends between faces are barely tested. No measured case had a halogen, a precursor or a large ligand, or was on Mo or a silicide.", "In all 26 whole reactions that were checked against tabulated enthalpies (of metal halides, carbonyls and RuO₄), all four methods put the way from the gaseous precursor to the film too far uphill, by a mean 1.6 to 1.9 eV a molecule (47% to 57% of the mean size). Their spread doesn't show this error, and how it's shared among the steps is unknown.", "That check is of clean faces. Among spectators only two values were checked, water's binding among O on Ru and CO's barrier to burning among O on Rh (with 0.44 of a layer, against the measured 0.5), and the mean absolute error was 0.18 eV (20% of the mean size) in rev-vdW-DF2, 0.33 (37%) in r²SCAN+rVV10, 0.18 (21%) in optB88-vdW and 0.27 (30%) in RPBE. These are too few for a pass.", "A lower arrangement may exist. A fragment that is no step's reactant has seldom had such a start.", "Of 161 random states and tops on covered faces, a search twice as long from another seed found one lower by over 0.1 eV for 29 (18%), by 1.12 eV at most, and only a higher one for 25. It found one for 1 of the 2 that had none.", "In 14 random cases with no spin in the narrower cells, VASP's r²SCAN+rVV10 gave the saddles' heights over their two ends within 0.008 eV of this program's on average (1.0% of their mean size), and 0.04 eV at worst."], "outcome": "The top is a saddle that was converged on DFT's forces, with a negative curvature along its mode. DFT relaxations from its two sides gave the structures before and after it. Those could stop at 0.05 eV/Å, so either may be a shelf and no true minimum.", "top_above_the_reactants_eV": {"covered": {"rev-vdW-DF2": 0.75, "r²SCAN+rVV10": 0.76, "optB88-vdW": 0.86, "RPBE": 0.98, "range": "0.23 eV, 27% of their mean size (0.11 eV without RPBE)"}, "clean": {"rev-vdW-DF2": 0.34, "r²SCAN+rVV10": 0.33, "optB88-vdW": 0.42, "RPBE": 0.36}}, "top_above_the_free_molecule_eV": {"covered": {"rev-vdW-DF2": -1.92, "r²SCAN+rVV10": -2.61, "optB88-vdW": -1.68, "RPBE": 2.34, "range": "4.95 eV, 232% of their mean size (0.93 eV without RPBE)", "signs": "differ, but only by RPBE's"}, "clean": {"rev-vdW-DF2": -2.82, "r²SCAN+rVV10": -3.44, "optB88-vdW": -2.65, "RPBE": 0.55}}, "rise_of_the_top_from_the_clean_face_eV": {"rev-vdW-DF2": 0.91, "r²SCAN+rVV10": 0.83, "optB88-vdW": 0.97, "RPBE": 1.79, "range": "0.96 eV, 85% of their mean size (0.14 eV without RPBE)", "signs": "agree"}, "entrance": "PET-MAD pressed the molecule through the layer onto the slab and lifted it off in several ways, and DFT relaxed only the highest point of the lowest one or two, with the height of its centre held and springs that keep its bonds from stretching far, which can raise it. A point whose layer then moved by over 0.8 Å is passed over, so the easiest way in may be lower. It lay 4.5 Å from the slab, and at -0.16 eV against the free molecule in rev-vdW-DF2. So no clear barrier over the gas was seen, but the potential may hide one further in.", "rates": {"about": "By transition-state theory, at kT/h over the highest in free energy of the top and the two sides, with no tunnelling, diffusion or count of equivalent paths. Where two fragments meet, a constant is per site, and is to be multiplied by both coverages. The adsorbate's atoms vibrate harmonically on a rigid slab, with imaginary modes and those under 50 cm⁻¹ raised to that, which understates the entropy of what is loosely bound. They leave out the layer's own vibrations and the entropy of its arrangements. The products apart have no energy here, so no rise to them is counted.", "°C": [200, 300, 400], "forward": {"rev-vdW-DF2_zero_point_change_to_the_top_eV": -0.15, "rev-vdW-DF2_prefactor_over_the_top_at_300_°C_per_s": "4.1e+12", "log10_rate_constant_per_s": {"rev-vdW-DF2": [6.1, 7.3, 8.2], "r²SCAN+rVV10": [6.1, 7.3, 8.1], "optB88-vdW": [5.0, 6.4, 7.4], "RPBE": [3.7, 5.4, 6.5], "range": [2.4, 1.9, 1.7], "range_without_RPBE": [1.1, 0.9, 0.8]}}, "from_the_gas": {"about": "Of an ideal gas that is trapped at every collision, and then either leaves or takes this step, on 15 sites a nm². It assumes a free way to where the path begins, which may be a ready hole in the layer, so the real chance may be orders of magnitude lower.", "collisions_per_site_and_s_at_10_Pa": [4900.0, 4400.0, 4100.0], "log10_chance_per_collision_if_the_way_in_is_free": {"rev-vdW-DF2": [0.0, 0.0, 0.0], "r²SCAN+rVV10": [0.0, 0.0, 0.0], "optB88-vdW": [0.0, 0.0, 0.0], "RPBE": [-29.4, -25.4, -22.5], "range": [29.4, 25.4, 22.5], "range_without_RPBE": [0.0, 0.0, 0.0]}}}, "in_rev-vdW-DF2": {"apart": {"Rh(cod)(Cp)*": "Rh to 5 Rh; C to 1 Rh (×5)"}, "along_the_path": {"before": {"eV_against_the_top_on_the_structures_mesh": -0.75, "parting_C14–H15_Å": 1.11, "bonded": "Rh to 5 Rh; C to 1 Rh (×5)"}, "top": {"eV_against_the_top_on_the_structures_mesh": 0.0, "parting_C14–H15_Å": 1.55, "bonded": "Rh to 5 Rh; C to 1 Rh (×6); H to 1 Rh"}, "after": {"eV_against_the_top_on_the_structures_mesh": -0.52, "parting_C14–H15_Å": 2.62, "bonded": "Rh to 5 Rh; C to 1 Rh (×6); H to 3 Rh"}}, "at_the_top": {"bonds_to_the_slab_Å": {"Rh1–Rh(s)": [2.66, 2.68, 2.72, 2.73, 2.73], "C2–Rh(s)": [2.11], "C14–Rh(s)": [2.22], "H15–Rh(s)": [1.61], "C22–Rh(s)": [2.04], "C24–Rh(s)": [2.23], "C26–Rh(s)": [2.12], "C30–Rh(s)": [2.22]}, "own_bonds_Å": {"Rh1–C4": 2.19, "C2–C4": 1.47, "C4–C6": 1.53, "C6–C9": 1.54, "Rh1–C12": 2.17, "C9–C12": 1.52, "Rh1–C14": 2.21, "C12–C14": 1.43, "C14–C16": 1.52, "C2–C19": 1.51, "C16–C19": 1.55, "C22–C24": 1.48, "C24–C26": 1.49, "Rh1–C28": 2.18, "C26–C28": 1.5, "C22–C30": 1.47, "C28–C30": 1.48}, "bader_charge_e": -0.39, "bader_charges_e": {"Rh1": 0.28, "C2": -0.09, "C4": -0.08, "C6": 0.05, "C9": 0.04, "C12": -0.09, "C14": -0.21, "C16": 0.03, "C19": 0.02, "C22": -0.1, "C24": -0.1, "C26": -0.09, "C28": -0.08, "C30": -0.09}, "work_function_eV": {"the_layer_alone": 4.41, "with_it": 3.9}, "wavenumbers_cm-1": "877i 88 99 134 143 146 154 166 180 192 208 221 245 277 303 313 324 335 357 394 407 478 500 543 548 575 584 638 670 720 729 733 755 766 771 799 814 828 850 856 872 880 895 906 934 948 957 965 987 1001 1015 1023 1047 1080 1119 1145 1172 1191 1195 1199 1206 1212 1234 1257 1268 1277 1284 1294 1303 1316 1346 1361 1399 1415 1434 1447 1863 2727 2844 2862 2876 2890 2916 2918 2927 2930 2937 2955 2971 2985 2996 3005 3025", "to_the_nearest_spectators_Å": ["H15–H(l) 2.00", "H3–H(l) 2.59"], "structure_Å": "Rh1 0.00 0.00 0.84; C2 -2.20 1.30 2.08; H3 -3.28 1.20 2.33; C4 -1.39 0.17 2.53; H5 -2.00 -0.74 2.56; C6 -0.57 0.27 3.82; H7 -0.35 -0.75 4.16; H8 -1.21 0.71 4.62; C9 0.75 1.06 3.68; H10 1.52 0.60 4.31; H11 0.62 2.09 4.05; C12 1.23 1.10 2.24; H13 2.26 0.75 2.07; C14 0.68 2.05 1.32; H15 2.10 2.56 0.94; C16 -0.31 3.09 1.82; H17 0.22 3.70 2.58; H18 -0.54 3.77 0.99; C19 -1.67 2.67 2.44; H20 -2.42 3.45 2.16; H21 -1.62 2.73 3.55; C22 -0.17 -4.08 1.47; H23 -0.44 -4.88 2.18; C24 1.21 -4.04 0.94; H25 1.84 -4.92 1.15; C26 1.78 -2.69 1.20; H27 2.71 -2.66 1.79; C28 0.67 -1.85 1.77; H29 0.94 -1.42 2.75; C30 -0.55 -2.69 1.77; H31 -1.29 -2.54 2.56; Rh(s) -0.25 1.22 -1.51; Rh(s) 0.31 -1.42 -1.47; Rh(s) 2.18 0.30 -0.77; Rh(s) -2.41 0.86 0.03; Rh(s) -1.75 -1.93 0.06; Rh(s) 1.56 2.86 -0.55; Rh(s) -1.41 -4.57 -0.08; Rh(s) 0.86 -4.10 -1.26; Rh(s) 2.66 -2.29 -0.68; H(l) 2.38 3.93 2.37; H(l) -4.46 -1.04 1.79"}}, "notes": ["In RPBE the reactant lies above the free molecule at this structure, so barriers and rates from that state mean little there."], "doubts": ["Some of these results are doubtful; see the notes after them."], "notes_on_the_results": {"doubts": ["Rh(cod)(Cp)* has a ring that lies on the surface, and holds its Rh by only one carbon, so it's well on the way to splitting.", "Rh(cod)(Cp)* on the clean face has a ring that lies on the slab, and holds its Rh by only one carbon, so it's well on the way to splitting."]}, "run_times": ["a search for a fragment's layers with the learned potential PET-MAD (220 atoms): 8,551 s on 16 vCPUs (AMD EPYC).", "anneals by molecular dynamics, and relaxations with a learned potential, and not DFT (140 atoms): 132 s on one shared H100.", "relaxations with a learned potential, and not DFT (140 atoms): 1 s on one shared H100.", "rev-vdW-DF2 relaxation of a slab in our DFT code, 4 runs (140 atoms): 263 to 925 s each on 16 vCPUs (AMD EPYC).", "rev-vdW-DF2 single point on a slab in our DFT code, with a search for lower electronic states, 4 runs (140 to 171 atoms): 78 to 1,836 s each on 16 vCPUs (AMD EPYC, Intel Xeon).", "a search for a fragment's poses with the learned potential PET-MAD (151 atoms): 1,930 s on 16 vCPUs (Intel Xeon).", "a search for a step's saddles with the learned potential PET-MAD, 2 runs (151 to 171 atoms): 1,233 to 2,063 s each on 16 vCPUs (AMD EPYC, Intel Xeon).", "a search for a fragment's poses among spectators with the learned potential PET-MAD (171 atoms): 2,478 s on 16 vCPUs (AMD EPYC).", "rev-vdW-DF2 search for a saddle and its ends in our DFT code, with the learned potential PET-MAD choosing the steps (171 atoms): 7,801 s on 16 vCPUs (Intel Xeon).", "r²SCAN+rVV10 single point on a slab in our DFT code, with a search for lower electronic states, 2 runs (140 to 171 atoms): 407 to 762 s each on 16 vCPUs (AMD EPYC, Intel Xeon).", "optB88-vdW single point on a slab in our DFT code, with a search for lower electronic states, 2 runs (140 to 171 atoms): 144 to 200 s each on 16 vCPUs (Intel Xeon).", "RPBE single point on a slab in our DFT code, with a search for lower electronic states, 2 runs (140 to 171 atoms): 278 to 281 s each on 16 vCPUs (Intel Xeon).", "rev-vdW-DF2 force constants of an adsorbate by finite differences in our DFT code, 6 runs (171 atoms): 1,456 to 3,880 s each on 16 vCPUs (AMD EPYC, Intel Xeon)."]}